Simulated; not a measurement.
{"formula": "ZrSeS", "space_group": "P3m1", "property": "relaxed structure and formation energy", "method": {"name": "r²SCAN+rVV10", "program": "dft", "known_error": "On layered crystals in our tests, it missed measured formation enthalpies by 0.08 eV per atom and volumes by 1.9% on average. Its competing phases and elements may have used one too. Put on one zero, their energies agreed within 0.13 meV per atom in nine of ten, but about one magnetic run in fifty ended in another state."}, "notes": ["A learned potential took the relaxation's first steps, and DFT finished it. No distortion of lower symmetry was looked for, except any that an order of spins or orbitals brings, so the crystal may be unstable against one.", "The hull is built from a list of measured and predicted phases of these elements, in the same method. Most of those were relaxed by a learned potential and then loosely by DFT, which in a few left the potential's cell as it was.", "In our tests the cohesive energies of 22 transition metals missed by 0.4 eV per atom on average, and a compound carries its elements' errors in proportion.", "The formation energy is relative to ω-Zr (lower in r²SCAN+rVV10 than its usual form), trigonal Se and orthorhombic S₈.", "Our list of phases has no other structure of this formula, so none was compared.", "The relaxed crystal is itself among the listed phases, one from the Materials Project."], "caution": "Some of these results are doubtful; see the notes after them.", "values": {"formation_energy_eV_per_atom": -1.682, "energy_above_hull_meV_per_atom": 0, "cohesive_energy_eV_per_atom": 5.6, "band_gap_eV": 0.91, "gap_is_direct": false, "least_direct_gap_eV": 1.56, "density_g_per_cm3": 4.62, "volume_Å3_per_atom": 24.23, "magnetic_order": "none", "dimensions_of_bonding": 2, "is_polar": true, "nearest_neighbours_Å": {"Zr–S": 2.56, "Zr–Se": 2.69}, "neighbours": {"Zr": "3 S at 2.56 Å and 3 Se at 2.69 Å [ZrS₃Se₃ octahedron]", "Se": "3 Zr at 2.69 Å", "S": "3 Zr at 2.56 Å"}, "shortest_distances_of_other_pairs_Å": {"Zr–Zr": 3.73}, "lowest_mixture_of_other_formulas": [{"formula": "ZrS2", "space_group": "P-3m1", "share_of_atoms": 0.5, "formation_energy_eV_per_atom": -1.796, "structure_is_from": "the Materials Project"}, {"formula": "ZrSe2", "space_group": "P-3m1", "share_of_atoms": 0.5, "formation_energy_eV_per_atom": -1.57, "structure_is_from": "the Materials Project"}], "energy_above_that_mixture_meV_per_atom": 0}, "measured": ["Measured on ZrSSe (P-3m1): band gap 1.46 eV (single crystal, n-type, approximate)."], "structure": {"cell": {"a": 3.731, "c": 6.029}, "sites": [["Zr", "1a", 0, 0, 0], ["Se", "1b", "1/3", "2/3", 0.2686], ["S", "1c", "2/3", "1/3", 0.7697]], "relaxed_in": "r²SCAN+rVV10", "before_relaxation": {"source": "a calculated one from the Materials Project", "space_group": "P3m1", "cell": {"a": 3.75, "c": 6.235}, "sites": [["Zr", "1a", 0, 0, 0], ["Se", "1b", "1/3", "2/3", 0.2591], ["S", "1c", "2/3", "1/3", 0.7784]]}}, "notes_on_the_results": {"notes": ["Through its 3 Se and 3 S, Zr shares edges with 6 Zr.", "The strongest bonds, judged by their lengths, form layers, and the shortest contact between those is Se–S at 3.71 Å.", "No moments survive from a start with parallel spins.", "The band gap is indirect, from Γ to L. The least direct gap lies at Γ.", "At its size, the gap in r²SCAN+rVV10 is typically 20 to 40% too narrow, by our tests, and can be under half the real one."]}, "run_times": {"relaxation_and_ground_state": ["r²SCAN+rVV10 single point, 2 runs (3 atoms): 6 s (600 k-points) and 16 s (144 k-points, spin-polarised) on 4 vCPUs.", "r²SCAN+rVV10 relaxation, 3 runs (3 atoms): from 8 s (600 k-points, 4 steps) to 17 s (288 k-points, 7 steps) on 4 vCPUs, summing to 35 s.", "r²SCAN+rVV10 single point with band energies, 3 runs (3 atoms, 375 k-points): from 7 s (bands at 15 k-points) to 13 s (bands at 207 k-points) on 4 vCPUs (AMD EPYC), summing to 28 s.", "Together these used 5.7 vCPU-minutes."]}}